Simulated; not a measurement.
{"formula": "FeBPO4(OH)2", "space_group": "P3_221", "property": "refractive index and optical absorption", "method": {"name": "r²SCAN+U by independent particles, moved to HSE06's gap, without excitons, local fields, phonons or spin–orbit coupling", "program": "dft", "known_error": "We have no test on magnets, and in our tests on 54 other crystals with direct gaps over 1.2 eV, it missed the refractive index measured below the gap by 3% on average."}, "notes": ["In a magnet one shift for all transitions is crude, and those within an ion's own shell, which colour many such crystals, are missing.", "The onsets share the error of HSE06's gap. In our tests on 44 magnetic insulators of 3d metals, HSE06 missed the measured gap, mostly an edge of absorption, by 0.7 eV on average, and was usually too wide.", "Coordinates of k are in the reciprocal axes of the conventional cell.", "The remaining notes are on the crystal's structure and ground state.", "In our tests on oxides, the gap in r²SCAN with a U missed measured ones by 0.5 eV on average, and was about as often too wide as too narrow.", "r²SCAN+U can choose the wrong magnetic order, or give one to a crystal that really has none."], "caution": "The crystal's structure or ground state is in some doubt; see the notes after the results.", "values": {"refractive_index_at_long_wavelengths": 1.64, "electronic_permittivity": 2.7, "refractive_index_at_589_nm": 1.66, "refractive_index_at_589_nm_by_polarisation": {"across c": 1.65, "along c": 1.67}, "birefringence_at_long_wavelengths": 0.017, "birefringence_at_589_nm": 0.019, "abbe_number": 68, "onset_of_direct_absorption_at_1_per_μm_eV": 4.23, "onset_above_band_gap_eV": 0.25, "onset_of_direct_absorption_at_10_per_μm_eV": 7.26, "direct_absorption_at_589_nm_per_μm": 0, "efficiency_of_an_ideal_solar_cell_0.5_μm_thick_by_direct_absorption_percent": 0.0}, "structure": {"cell": {"a": 7.461, "c": 12.905}, "sites": [["Fe", "3a", 0.1298, 0, "2/3"], ["Fe", "3b", 0.2472, 0, "1/6"], ["H", "6c", 0.0213, 0.6219, 0.7275], ["H", "6c", 0.2832, 0.5872, 0.9249], ["B", "6c", 0.246, 0.5531, 0.4596], ["P", "6c", 0.0822, 0.328, 0.0982], ["O", "6c", 0.0229, 0.224, 0.665], ["O", "6c", 0.0518, 0.4606, 0.5176], ["O", "6c", 0.0769, 0.8678, 0.5113], ["O", "6c", 0.1534, 0.7486, 0.7219], ["O", "6c", 0.2066, 0.5735, 0.8614], ["O", "6c", 0.2462, 0.719, 0.3949]], "relaxed_in": "r²SCAN+U (U = 2.5 eV on Fe)", "starting_structure": "a measured one from the Crystallography Open Database"}, "ground_state": {"method": "r²SCAN+U", "program": "dft", "energy_above_hull_meV_per_atom": 0, "magnetic_order": "ferromagnetic", "kind_of_order_is_decided_in_this_method": false}, "notes_on_the_results": {"notes": ["Every transition is moved up by 0.73 eV, which makes the least direct gap 4.02 eV, as in HSE06. The band gap in HSE06 is 3.98 eV, and without phonons nothing is absorbed between the two.", "The transition across r²SCAN+U's least direct gap, at a point near k = (0, 0, 0.25), is forbidden or nearly so: its Kane energy 2|p|²/m is under 0.01 eV. No transition at that point up to 3.0 eV higher has a mean Kane energy of 1 eV.", "Some polarisation reaches 1 per μm at 4.20 eV, and at 4.39 eV all of them do, a spread of 0.18 eV. By axis, it is first reached at 4.37 eV across c and 4.20 eV along c. In between, the strongest absorption falls back to 0.59 per μm, at 4.34 eV.", "The remaining notes are on the crystal's structure and ground state.", "The magnetic order is undecided, since the lowest states are too close to rank with confidence."]}, "run_times": {"this_property": ["HSE06 single point with band energies (66 atoms, 9 k-points, bands at 5 k-points, spin-polarised): 2.6 min on 32 vCPUs (AMD EPYC).", "r²SCAN+U single point with independent-particle optics (66 atoms, 72 k-points, 382 bands, k·p interpolation between the k-points, spin-polarised): 2.6 min on 16 vCPUs (AMD EPYC).", "r²SCAN+U single point with independent-particle optics (66 atoms, 72 k-points, 1 k-point for the optics, 121 empty bands, spin-polarised): 3.4 min on 16 vCPUs (AMD EPYC).", "Together these used 3.0 vCPU-hours."]}}